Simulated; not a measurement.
{"formula": "ZnGa2AlAs4", "space_group": "I-42m", "property": "electric field gradients and quadrupole couplings", "method": {"name": "r²SCAN", "program": "dft", "known_error": "In our tests on 74 crystals, 83 quadrupole couplings of various elements lay typically 10% from the measured ones, and within 25% four times in five, though small ones can be far off."}, "notes": ["The gradients are for atoms at rest. Vzz is the tensor's principal value of largest size. A coupling is the size of eQVzz/h, for the isotope's tabulated quadrupole moment Q (Stone, IAEA, INDC(NDS)-0833, 2021)."], "caution": "Some of these results are doubtful; see the notes after them.", "values": {"sites": {"Zn": {"Vzz_1e21_V_per_m2": -0.33, "asymmetry": 0.0, "isotope": "67Zn", "quadrupole_coupling_size_MHz": 0.966, "highest_NQR_line_MHz": 0.29}, "Ga": {"Vzz_1e21_V_per_m2": 0.27, "asymmetry": 0.0, "isotope": "69Ga", "quadrupole_coupling_size_MHz": 1.14, "highest_NQR_line_MHz": 0.568}, "Al": {"Vzz_1e21_V_per_m2": -0.28, "asymmetry": 0.0, "isotope": "27Al", "quadrupole_coupling_size_MHz": 0.996, "highest_NQR_line_MHz": 0.299}, "As": {"Vzz_1e21_V_per_m2": 5.28, "asymmetry": 0.96, "Vzz_axis": "at right angles to c", "isotope": "75As", "quadrupole_coupling_size_MHz": 39.7, "highest_NQR_line_MHz": 22.7}}}, "structure": {"cell": {"a": 5.652, "c": 11.344}, "sites": [["Zn", "2a", 0, 0, 0], ["Ga", "4d", 0, 0.5, 0.25], ["Al", "2b", 0, 0, 0.5], ["As", "8i", 0.2488, 0.2488, 0.1245]], "relaxed_in": "r²SCAN", "starting_structure": "a calculated one from the Alexandria database"}, "ground_state": {"method": "r²SCAN", "program": "dft", "energy_above_hull_meV_per_atom": 64, "magnetic_order": "none"}, "notes_on_the_results": {"notes": ["By Löwdin's projections, As's p orbital along the axis of Vzz holds 1.19 electrons, and the two across it 1.32 each on average. These counts move charge from anions to cations, so they compare only between sites with like neighbours, and to about 0.03 electron. In our tests an imbalance of under 0.2 electron followed the gradient poorly.", "At Zn, Ga and Al, a coarser mesh of k-points may change the gradient by up to a quarter, or by 0.04 × 10²¹ V/m² where it is small.", "Where the asymmetry is near 1, Vzz's sign and axis say little."]}, "run_times": {"this_property": ["r²SCAN single point with electric field gradients (8 atoms, 2,304 k-points): 21 s on 16 vCPUs (AMD EPYC).", "r²SCAN single point with electric field gradients (8 atoms, 1,024 k-points): 30 s on 4 vCPUs (AMD EPYC).", "r²SCAN single point (8 atoms, 600 k-points): 30 s on 4 vCPUs (AMD EPYC).", "Together these used 9.6 vCPU-minutes."]}}